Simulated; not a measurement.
{"formula": "Sc2HfCo5B2", "space_group": "P4/mbm", "property": "orbital make-up of the electronic states", "method": {"name": "r²SCAN, with Löwdin's projections of the states", "program": "our DFT code", "known_error": "In our tests on 61 crystals, our DFT code and VASP agreed within 0.05 eV on a centre and 1 point on a share nine times in ten, but another choice of orbitals often changes a share by 10 to 60% of itself, and typically moves a centre by 0.1 eV, or by 0.3 for an early metal's d and 0.7 for a metal's p."}, "notes": ["Our DFT code projects the states on free atoms' orbitals, made orthogonal by Löwdin's method, and our own script averages over energy, so counts and shares are approximate.", "A shell's centre is the mean energy of the middle 80% of its filled states, over all its element's atoms, and its marks are the means around their 10% and 90% points. Its count includes its share of the bonds, so a formally empty shell has one too.", "Energies are from the Fermi level, and states are counted down to −12 eV, or −17 for Sc 3d, Hf 5d and B 2p. A shell may have gaps between its marks, so its centre is a mean and needn't be a level. Weight in a distant band can pull a mark far out, and the centre too.", "Densities of states are of both spins, and are converged to about 5%, except beside narrow peaks and in dips. Those at the Fermi level are averaged over about 0.1 eV, so beside a steep edge they take in its tail.", "The rest of the states lies in shells that aren't named, such as most elements' outer s, or in no orbital, as between the atoms. Most metals' empty p shells aren't projected on, so their neighbours' counts and shares take in part of that weight.", "The d shell of Sc is wide enough to take in part of the neighbours' states, so its weight in the filled states and at the Fermi level can be too high.", "These states are calculated without spin–orbit coupling, which would split Hf 5d.", "The remaining notes are on the crystal's structure and ground state.", "r²SCAN puts the magnetic metals Cr, Fe and Co too low in energy beside many of their compounds, so one that has been made can seem unstable, most of all where that element is among its competing phases.", "r²SCAN can give a metal moments that are too large, or that the real one lacks, and can choose the wrong order."], "values": {"filled_shells": {"Sc 3d": {"electrons_per_atom": 1.9, "centre_eV": -2.4, "lower_mark_eV": -5.6, "upper_mark_eV": -0.7}, "Hf 5d": {"electrons_per_atom": 3.2, "centre_eV": -2.59, "lower_mark_eV": -4.4, "upper_mark_eV": -1.1}, "Co 3d": {"electrons_per_atom": 7.9, "centre_eV": -2.2, "lower_mark_eV": -4.1, "upper_mark_eV": -1.0}, "B 2p": {"electrons_per_atom": 2.7, "centre_eV": -4.1, "lower_mark_eV": -6.2, "upper_mark_eV": -1.3}}, "states_at_the_fermi_level_per_eV_per_atom": 0.21, "mean_states_per_eV_per_atom_in_ranges_from_the_fermi_level": {"−1.5 to 0 eV": 0.96, "−0.3 to 0 eV": 0.19, "0 to 0.3 eV": 0.28, "0 to 1.5 eV": 0.68}, "shares_at_the_fermi_level_percent": {"Co 3d": 50, "Sc 3d": 15, "B 2p": 9, "Hf 5d": 6, "the rest": 19}, "states_at_the_fermi_level_per_eV_per_atom_of_its_element": {"Sc 3d": 0.16, "Hf 5d": 0.13, "Co 3d": 0.21, "B 2p": 0.093}}, "structure": {"cell": {"a": 8.909, "c": 3.018}, "sites": [["Sc", "4g", 0.1749, 0.6749, 0], ["Hf", "2a", 0, 0, 0], ["Co", "2c", 0, 0.5, 0.5], ["Co", "8j", 0.0698, 0.2299, 0.5], ["B", "4g", 0.3822, 0.8822, 0]], "relaxed_in": "r²SCAN", "starting_structure": "a calculated one from the Alexandria database"}, "ground_state": {"method": "r²SCAN", "program": "our DFT code", "energy_above_hull_meV_per_atom": 36, "magnetic_order": "ferrimagnetic", "kind_of_order_is_decided_in_this_method": false}, "notes_on_the_results": {"notes": ["Within 1.5 eV of the Fermi level the density of states, per eV and atom and averaged over about 0.1 eV, is highest (2.34) at the lower end of that range. Within 1.5 eV of the Fermi level it is lowest (0.19) at −0.20 eV."]}, "run_times": {"this_property": ["Our DFT code, r²SCAN single point with density of states (20 atoms, 192 k-points, 1,408-point k-mesh for the density of states, spin-polarised): 6.7 min on 16 vCPUs (AMD EPYC)."]}}